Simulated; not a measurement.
{"formula": "V2Mo", "space_group": "C2/m", "property": "optical response and colour of a metal", "method": {"name": "r²SCAN", "program": "dft", "known_error": "In our tests on 21 metals, its reflectance near 633 nm missed the measured one by 4 percentage points in the median, but by 19 to 28 in copper, TiN and AuAl₂, and in an earlier test by 38 in VN."}, "notes": ["The spectrum is that of independent particles, without local fields or spin–orbit coupling. The free electrons' damping isn't calculated, but taken as 0.1 eV. The transitions between bands are smeared by 0.1 eV, and their lifetimes, which would smooth peaks and dips, are left out.", "A reflectance is a flat surface's at normal incidence, and the colour is that of its mirror reflection in daylight. They and ε are means over polarisations. The film is free-standing and has that mean ε, and the sunlight is AM1.5G. The sphere is far smaller than the wavelength, and a value for a range is a mean over photon energy. The dip is the lowest clear local minimum from 390 to 750 nm, and its place is only rough.", "The lowest plasmon is taken as the first energy at which ε₁ rises through zero with an ε₂ under 2, or under 5 if that zero is sharp. The strongest peak of energy loss can lie far higher. Over 8 eV ε₁ often grazes zero, so the plasmon can be many eV wide, and another zero could have counted. Its energy hasn't been tested against measurement."], "structure": {"cell": {"a": 9.703, "b": 3.042, "c": 6.062, "beta": 110.45}, "sites": [["V", "4i", 0.0031, 0, 0.254], ["V", "4i", 0.3353, 0, 0.4181], ["Mo", "4i", 0.3323, 0, 0.9132]], "relaxed_in": "r²SCAN", "starting_structure": "a calculated one from the Alexandria database"}, "values": {"unscreened_plasma_energy_of_free_electrons_eV": 6.71, "least_unscreened_plasma_energy_over_polarisations_eV": 5.94, "polarisation_of_plasmon_and_onset": "in the direction in which the crystal conducts best", "lowest_plasmon_eV": 11.08, "interband_onset_eV": null, "reflectance_percent": {"450 nm": 55, "550 nm": 60, "633 nm": 60, "650 nm": 60}, "permittivity_at_633_nm": {"ε1": -1.4, "ε2": 29}, "dip_in_reflectance": {"wavelength_nm": 410, "reflectance_percent": 54}, "interband_ε2": {"0.5 eV": 77, "0.75 eV": 40, "1 eV": 30, "1.25 eV": 29, "1.5 eV": 29, "2 eV": 28, "3 eV": 22, "5 eV": 13}, "plasmonic_quality_−ε1/ε2_at_633_nm": 0.05, "colour_CIELAB": {"L*": 82, "a*": -1, "b*": 4, "C*": 4}, "sunlight_absorbed_by_an_opaque_piece_percent": 34, "daylight_through_a_10_nm_film_percent": 15, "width_of_hyperbolic_range_eV": 0.0, "absorption_of_a_small_sphere_in_water_um2_per_um3": {"400 to 700 nm": 10, "700 to 1350 nm": 4.2}, "mean_interband_ε2_from_800_to_2500_nm": 36}, "ground_state": {"method": "r²SCAN", "program": "dft", "energy_above_hull_meV_per_atom": 18, "magnetic_order": "none"}, "notes_on_the_results": {"notes": ["The free electrons' plasma energy is 6.71 eV (7.1 along b, 7.0 along c and 5.9 perpendicular to the bc plane). The plasmon is given for light polarised in the direction in which the crystal conducts best. That polarisation's ε₁ first rises through zero at 2.83 eV, but with an ε₂ of 22 that is too damped to count as a plasmon. The lowest zero that is sharp, or has little loss, is the plasmon at 11.08 eV.", "Up to 8 eV, the mean ε₂ of the transitions between bands has a local peak of 28 at 3.8 eV. For light polarised in the direction in which the crystal conducts best, the ε₂ of the transitions between bands is already over 1 at 0.3 eV, the lowest energy that is looked at, so no onset is given. A clear window, in which it stays under 1 just above the plasmon, is looked for only where the plasmon lies under 5 eV.", "At 633 nm, depending on the polarisation, the reflectance runs from 59 to 61%, a contrast of 2 points.", "The absorption of a small sphere of it in water has no strong, clear peak between 0.5 and 5 eV, but rises to 27 μm² per μm³ by 5 eV. The sphere's plasmon needs ε₁ near −3.5 and a small ε₂.", "From 2.67 eV to 2.87 eV, ε₁ is negative for one polarisation and positive for another, and that is the widest of several such stretches. But to count as hyperbolic it has to be larger in size than ε₂ in both, and no such range is 0.05 eV wide. Within that stretch it comes nearest at 2.79 eV, where ε is −1.1 + 21i at 38° from c and 1.2 + 21i at 17° from a.", "The remaining notes are on the crystal's structure and ground state.", "Another structure of this formula, one from Alexandria in space group C2/m too but with its atoms arranged differently, lies 7 meV per atom below the crystal."]}, "run_times": {"this_property": ["r²SCAN single point with independent-particle optics (6 atoms, 800 k-points, 99 bands, k·p interpolation between the k-points): 2.1 min on 4 vCPUs (AMD EPYC)."]}}